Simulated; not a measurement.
{"formula": "ZrTa4Nb", "space_group": "P-3m1", "property": "Bader charges", "method": {"name": "r²SCAN, with Bader's analysis of the density", "program": "our DFT code", "known_error": "In our tests on over 100 crystals, our DFT code's and VASP's mean charges of an element differed by 0.01 e in the median, and by about 0.3 e at most, in perchlorates, where our DFT code's match a calculation with all the electrons."}, "notes": ["Sites are numbered by element in the order of the structure's list, and are given only where an element's atoms differ by 0.05 e or more.", "A Bader charge is not an oxidation state: in a salt it's usually smaller, and in an alloy it also counts how the atoms share the space.", "Our own script averages the atoms' charges, and gives any maximum of the density on a bond between two like atoms of a non-metal or metalloid to those atoms.", "Electrons between the atoms, as in an electride, count as an atom's unless the density has a maximum there.", "The values leave out spin–orbit coupling."], "structure": {"cell": {"a": 4.733, "c": 5.778}, "sites": [["Zr", "1a", 0, 0, 0], ["Ta", "2d", "1/3", "2/3", 0.1642], ["Ta", "2d", "1/3", "2/3", 0.6606], ["Nb", "1b", 0, 0, 0.5]], "relaxed_in": "r²SCAN", "starting_structure": "a calculated one from the Alexandria database"}, "values": {"mean_charges_e": {"Zr": 0.89, "Ta": -0.23, "Nb": 0.04}, "charges_of_unlike_sites_e": {"Ta1": -0.31, "Ta2": -0.16}, "mean_basin_volumes_Å3": {"Zr": 15.1, "Ta": 19.8, "Nb": 18.0}}, "ground_state": {"method": "r²SCAN", "program": "our DFT code", "energy_above_hull_meV_per_atom": 98, "magnetic_order": "none"}, "run_times": {"this_property": ["Our DFT code, r²SCAN single point with Bader charges (6 atoms, 972 k-points): 36 s on 4 vCPUs (AMD EPYC)."]}}